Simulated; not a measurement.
{"material": "amorphous Al₆₄Hf₃₆ oxide", "family": "amorphous high-κ oxides", "design": {"base": "Al", "second": "Hf", "second_percent": 36, "third": null, "third_percent": 0, "fourth": null, "fourth_percent": 0, "nitrogen": 0}, "nominal_atomic_percent": {"Al": 23.88, "Hf": 13.43, "O": 62.69}, "method": "One cell of this glass, which learned potentials quenched from the melt and DFT then relaxed. One cell's values scatter about the glass's. Springs kept the hot anions from pairing. So fast a quench leaves more disorder than a real glass has, and the composition may really crystallise or unmix. VASP then calculated the cells in r²SCAN+rVV10 at one k-point, without spin. A cell counts as relaxed if no force is over 0.15 eV/Å. A learned potential proposes how the ions follow a strain or a field, and directions in which it slides are pinned. That can leave one cell's modulus a fifth too high. The moduli are Voigt's averages, an upper bound. Neighbours are counted within 1.32 times the cation's usual distance to its three nearest anions, and their means are over the cations. The mean bond length averages each kind of bond's median. The formation energy is from the elements' crystals and molecules, whose runs had their own cutoff and k-meshes, with no correction. The electrons' responses are plain r²SCAN's. The spectrum is of independent electrons on a finer mesh, with the empty bands raised by HSE06's shift. Tauc's line is fitted where α is 30,000 to 200,000 per cm, and no gap is given where it ends well below the cells' lowest transitions. The index is at 633 nm, from ε∞ in a finite field, with that spectrum's dispersion.", "check_against_measurements": {"summary": "Against measurements on dense films and bulk glasses of oxides and oxynitrides, this method's mean error, and its root-mean-square error in a change, were: density 1% low and 5% (45 cases); Young's modulus 18% low and 21% (29 cases); index 1% high and 3% (34 cases); dielectric constant κ 3% low and 37% (76 cases); Tauc gap 13% low and 23% (31 cases, and 1 with no value). Over amorphous materials of all sorts, they were 1% high and 2% for 50 bond lengths, and 1% high and 13% for 53 coordination numbers. No formation energy or thermal conductivity was compared.", "properties": {"density": {"bar": "met", "least_change_taken_as_resolved": "12%"}, "Young's modulus": {"bar": "missed, with an error in a change of 21% (23% among films), against a bar of 11% and 64% for predicting no change", "least_change_taken_as_resolved": "26%"}, "refractive index": {"bar": "missed, with an error in a change of 4.1% among films, against a bar of 3.5% and 19% for predicting no change", "least_change_taken_as_resolved": "7%"}, "dielectric constant κ": {"bar": "missed, with an error in a change of 37% (45% among films), against a bar of 15% and 90% for predicting no change", "least_change_taken_as_resolved": "57%"}, "Tauc gap": {"bar": "missed, with an error in a change of 23%, against a bar of 9% and 39% for predicting no change", "least_change_taken_as_resolved": "26%"}, "mean bond length": {"bar": "missed, with an error in a change of 2.7% among films, against a bar of 2% and 22% for predicting no change", "least_change_taken_as_resolved": "4%"}, "mean coordination number": {"bar": "missed, with an error in a change of 13% (15% among films), against a bar of 10% and 69% for predicting no change", "least_change_taken_as_resolved": "17%"}}}, "atoms_in_the_cell": {"Al": 24, "Hf": 14, "O": 64}, "density_g_per_cm3": 6.163, "youngs_modulus_gpa": 169.81, "mean_coordination": 5.342, "mean_bond_length_angstrom": 1.939, "formation_energy_ev_per_atom": -3.428, "bulk_modulus_gpa": 133.075, "shear_modulus_gpa": 65.955, "failures": [], "structure_from_the_learned_potential": {"cubic_cell_side_angstrom": 10.409, "positions_angstrom": {"Al": [[5.251, 2.277, 0.708], [4.665, 4.708, 4.516], [2.4, 9.775, 10.15], [3.958, 1.53, 6.109], [6.381, 0.723, 5.273], [2.262, 3.918, 2.197], [1.507, 1.2, 4.079], [5.718, 10.191, 2.423], [5.981, 6.953, 2.592], [4.946, 0.973, 8.473], [7.574, 2.918, 9.631], [0.094, 8.048, 9.479], [8.765, 8.142, 3.805], [0.797, 6.397, 3.567], [0.36, 4.056, 4.837], [9.73, 2.862, 1.309], [3.099, 7.254, 8.883], [5.037, 8.944, 7.161], [6.463, 7.853, 5.245], [9.943, 0.643, 9.655], [8.134, 5.842, 0.354], [7.179, 4.108, 2.666], [3.999, 5.083, 0.346], [4.101, 2.243, 3.452]], "Hf": [[8.735, 1.366, 3.674], [9.959, 2.326, 6.832], [3.301, 7.47, 5.191], [1.886, 9.834, 6.847], [3.268, 7.618, 1.615], [6.174, 5.905, 8.333], [8.829, 9.395, 6.765], [3.099, 4.116, 7.12], [7.036, 3.472, 6.367], [0.573, 5.142, 9.994], [2.225, 2.269, 9.699], [0.256, 9.697, 2.045], [9.437, 5.991, 6.752], [7.375, 9.214, 9.819]], "O": [[8.027, 1.657, 5.584], [7.102, 7.218, 9.859], [10.047, 4.936, 8.26], [6.735, 9.919, 1.027], [4.714, 0.957, 4.562], [5.763, 1.673, 6.743], [6.553, 3.228, 1.309], [9.329, 9.796, 3.753], [1.444, 6.839, 9.129], [10.341, 0.204, 6.468], [4.192, 5.851, 9.121], [3.624, 8.397, 10.1], [6.386, 3.917, 4.327], [3.931, 10.396, 7.169], [3.431, 5.572, 5.707], [0.083, 2.16, 4.634], [9.534, 9.396, 0.054], [8.217, 2.801, 7.91], [0.97, 4.634, 3.23], [8.7, 3.225, 2.829], [4.834, 6.29, 1.341], [9.174, 4.018, 5.738], [2.274, 1.02, 5.652], [6.901, 0.556, 3.532], [2.369, 2.3, 3.049], [5.838, 9.739, 8.589], [7.547, 5.412, 6.926], [8.901, 1.947, 10.382], [4.824, 8.699, 5.312], [6.021, 1.944, 9.552], [3.841, 3.324, 0.358], [7.333, 5.807, 2.052], [2.113, 4.175, 8.907], [1.579, 8.591, 0.95], [1.105, 3.298, 0.811], [0.527, 1.785, 8.533], [9.307, 4.458, 0.621], [4.745, 1.256, 2.036], [1.293, 9.367, 8.746], [4.778, 8.624, 2.44], [4.025, 4.074, 2.937], [7.163, 4.698, 9.635], [8.488, 7.614, 5.487], [9.535, 7.85, 7.876], [1.262, 3.587, 6.344], [3.585, 0.699, 9.799], [3.515, 2.284, 7.868], [5.343, 4.343, 7.252], [3.905, 3.177, 5.313], [1.169, 0.628, 0.252], [2.428, 7.051, 3.385], [2.405, 5.54, 1.05], [1.682, 10.089, 3.256], [0.345, 5.922, 5.201], [6.1, 7.472, 7.048], [10.094, 7.537, 2.855], [9.694, 6.75, 0.01], [5.341, 6.403, 4.222], [1.597, 8.417, 5.604], [7.057, 8.091, 3.48], [8.567, 10.392, 8.467], [3.454, 7.961, 7.344], [10.06, 1.245, 2.15], [6.963, 9.606, 5.967]]}}, "structure_relaxed_by_dft": {"cubic_cell_side_angstrom": 10.396, "positions_angstrom": {"Al": [[5.256, 2.268, 0.715], [4.657, 4.707, 4.523], [2.396, 9.757, 10.141], [3.95, 1.532, 6.112], [6.376, 0.73, 5.275], [2.264, 3.911, 2.197], [1.506, 1.195, 4.074], [5.703, 10.176, 2.439], [5.972, 6.951, 2.58], [4.944, 0.97, 8.463], [7.575, 2.915, 9.631], [0.088, 8.033, 9.455], [8.748, 8.128, 3.797], [0.79, 6.388, 3.549], [0.358, 4.051, 4.825], [9.723, 2.853, 1.312], [3.089, 7.24, 8.856], [5.025, 8.934, 7.146], [6.442, 7.846, 5.23], [9.936, 0.634, 9.636], [8.122, 5.835, 0.35], [7.177, 4.105, 2.669], [4.004, 5.07, 0.338], [4.101, 2.252, 3.464]], "Hf": [[8.727, 1.369, 3.677], [9.954, 2.341, 6.834], [3.29, 7.462, 5.177], [1.877, 9.828, 6.841], [3.259, 7.595, 1.604], [6.166, 5.905, 8.326], [8.82, 9.389, 6.737], [3.104, 4.12, 7.126], [7.03, 3.471, 6.369], [0.571, 5.126, 9.977], [2.229, 2.254, 9.696], [0.249, 9.679, 2.047], [9.425, 5.986, 6.738], [7.363, 9.212, 9.812]], "O": [[8.018, 1.657, 5.589], [7.1, 7.214, 9.839], [10.04, 4.909, 8.232], [6.72, 9.915, 1.037], [4.712, 0.956, 4.565], [5.757, 1.672, 6.745], [6.558, 3.22, 1.312], [9.317, 9.782, 3.769], [1.436, 6.827, 9.114], [10.333, 0.215, 6.464], [4.178, 5.835, 9.096], [3.614, 8.375, 10.077], [6.38, 3.918, 4.328], [3.921, 10.383, 7.169], [3.413, 5.561, 5.693], [0.085, 2.156, 4.634], [9.521, 9.377, 0.056], [8.209, 2.802, 7.911], [0.968, 4.626, 3.218], [8.702, 3.23, 2.832], [4.842, 6.277, 1.327], [9.156, 4.018, 5.723], [2.273, 1.023, 5.646], [6.896, 0.561, 3.533], [2.37, 2.295, 3.047], [5.836, 9.722, 8.572], [7.54, 5.403, 6.937], [8.897, 1.932, 10.372], [4.807, 8.701, 5.297], [6.019, 1.941, 9.543], [3.842, 3.312, 0.363], [7.33, 5.803, 2.054], [2.11, 4.162, 8.903], [1.578, 8.577, 0.949], [1.104, 3.293, 0.817], [0.536, 1.774, 8.524], [9.288, 4.44, 0.605], [4.74, 1.258, 2.044], [1.277, 9.362, 8.742], [4.76, 8.611, 2.438], [4.013, 4.084, 2.941], [7.143, 4.691, 9.627], [8.454, 7.589, 5.473], [9.534, 7.839, 7.847], [1.269, 3.589, 6.33], [3.59, 0.687, 9.791], [3.513, 2.28, 7.862], [5.331, 4.345, 7.235], [3.912, 3.172, 5.305], [1.171, 0.627, 0.257], [2.418, 7.036, 3.372], [2.409, 5.534, 1.038], [1.685, 10.073, 3.247], [0.341, 5.92, 5.185], [6.076, 7.459, 7.03], [10.075, 7.532, 2.84], [9.676, 6.736, 0.0], [5.335, 6.403, 4.221], [1.584, 8.423, 5.58], [7.041, 8.098, 3.463], [8.563, 10.367, 8.448], [3.433, 7.955, 7.32], [10.046, 1.24, 2.151], [6.949, 9.594, 5.963]]}}, "run_times": ["melt and quench on the learned potential PET-MAD-S 1.6, 6 runs (99 to 102 atoms): 6,459 to 9,044 s each on 4 vCPUs (AMD EPYC).", "r²SCAN+rVV10 relaxation in VASP, 6 runs (99 to 102 atoms): 198 to 369 s each on 16 vCPUs (AMD EPYC, Intel Xeon).", "r²SCAN response to a field in VASP, 4 runs (99 to 102 atoms): 593 to 1,551 s each on 16 vCPUs (AMD EPYC, Intel Xeon).", "r²SCAN+rVV10 force constants in VASP, 4 runs (99 to 102 atoms): 431 to 593 s each on 16 vCPUs (AMD EPYC, Intel Xeon).", "r²SCAN+rVV10 elastic constants in VASP, 6 runs (99 to 102 atoms): 603 to 1,334 s each on 16 vCPUs (AMD EPYC, Intel Xeon).", "HSE06 levels in VASP, 4 runs (99 to 102 atoms): 114 to 205 s each on 16 vCPUs (AMD EPYC).", "r²SCAN optical spectrum in VASP, 4 runs (99 to 102 atoms): 380 to 662 s each on 16 vCPUs (AMD EPYC, Intel Xeon)."]}